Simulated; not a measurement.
{"title": "A matched pair for the selective deposition of HfO₂: HfCl₄, with aniline as the inhibitor, on Cu(111) and on methoxylated cristobalite", "precursor": "HfCl₄ [hafnium tetrachloride]", "inhibitor": "aniline", "co-reactant": "H₂O [water]", "series": ["Selective deposition: HfCl₄ [hafnium tetrachloride], after aniline, on two surfaces. The first is bare Cu(111), and the second is each member in turn"], "method": "Plane-wave PAW DFT, on periodic slabs. Learned potentials quenched any glass and proposed the poses and paths, and r²SCAN+rVV10 refined the lowest, so it gives the structures, bond lengths and charges. The other functionals' energies are single points on those structures, with hybrids only where the slab has a gap. A lower pose or path may exist, and only a few sorts of first reaction were searched. On a layer those were up to three sorts at what is left of the surface, and one attack on the inhibitor.", "known_errors": "Such calculations failed our test of whether they predict a measured selectivity. A kinetic rule, which we fixed beforehand, turned their energies into a call of growth on one surface, on the other, or with no selectivity. It was right for 22 of 50 published cases (44%), where always saying “no selectivity” is right for 25. Of the 25 selective cases it got 6 and had 3 backwards, and it called 9 of the other 25 selective. Where all the functionals agreed it was right for 19 of 38. On 24 further cases it got 11, as does that same guess. This tests the slabs, the energies and that rule together, and says nothing of any one energy's accuracy. The simpler comparisons of rates that are given here weren't tested themselves, and neither they nor the methods' agreement should be read as a forecast of whether or where a film grows. Each surface is one small, ideal patch, which is taken to stay as it is. A rate is that of the most reactive site that was found, however scarce, so a face with few such sites can seem as reactive as one with many. Steps, grain boundaries, dirt, later reactions, the precursor's decomposition in the gas and the growth of nuclei are left out, so a ratio of first steps' rates isn't a film's selectivity. This method's transition states missed our check against measurements: r²SCAN+rVV10 put 18 of 19, mostly of small molecules on silicon and metals, lower against the gas than experiments do, and was off by 0.38 eV on average (76% of their mean size, or 3.7 decades in a rate at 250 °C), and rev-vdW-DF2 by 0.30 eV (59%). A second check judged r²SCAN+rVV10's mean errors by pass marks that we fixed beforehand. Its measurements are mostly of small molecules, and its desorptions mostly of weakly bound ones, near 200 K. The 55 free-energy barriers to desorption from metals were 22% off, mostly too high, which passes, but is no better than guessing one value for all (rev-vdW-DF2 was 30% off, mostly too low, and misses). Without Au and Ag r²SCAN+rVV10's error is 32%, which would miss. The 31 on bare oxides and graphite were 18% off, which passes (rev-vdW-DF2 was 29% off, and misses). The 20 prefactors of desorption were 1.5 decades off, mostly too high, which only just passes, but is no better than guessing one value for all. The 16 free-energy barriers to a first reaction on metals were 26% off, mostly too low, which misses (rev-vdW-DF2 was 26% off, mostly too low, and misses). The 14 free-energy barriers to a layer's decomposition on metals were 51% off, mostly too high, which misses, and is no better than guessing one value for all (rev-vdW-DF2 was 50% off, and misses). The worst was four times too high, in a perfect layer that left its fragments no free site, and 3 more layers gave no value. The 10 chances that a precursor reacts at a collision were 4.2 decades off, too high in 8, which misses, and is no better than guessing one value for all (rev-vdW-DF2 was 4.0 decades off, too high in 8, and misses). About half of those references are our estimates from the dose that saturates a face, whereas the calculation is for its best site. The 12 chances that H₂ or CH₄ reacts at a collision with a metal were 1.6 decades off, too high in 12, which passes (rev-vdW-DF2 was 1.0 decades off, too high in 10, and passes). The 43 full layers' densities were 27% off, which misses. On metals the outcome was right for 42 of 43 molecules that react on heating, and 18 of 27 that leave whole, which misses. Another 5 of its slowest cases hadn't ended. No rate was checked for a precursor of Mo, Ru or Hf, on a native oxide, or for any precursor on a layer.", "definitions": "Energies are electronic ones, in eV, with no zero-point term. A binding energy, a top and a reaction energy count from the surface and the molecule apart, and are negative where they lie lower. A reaction's top is its highest saddle, or what stands in for one, and its products may lie higher still. Its barrier is that top above the whole molecule's bound state, as it's given. No barrier was searched between that state and the gas or a path's start, so the desorption barrier is taken as the binding's size. A reaction's values are those of the site where its path was followed, and its product may lie lower at another. A table of the fastest reaction's rates takes each method's own fastest at each temperature. But on a layer each reaction's way in from the gas was followed too, and gives the top where it's the harder step. A layer's loss counts from the intact layer, with any co-reactant apart. It's that of one of the better-held molecules, so a weaker one may go sooner, and the last ones later. A method that has no value for it is given r²SCAN+rVV10's in the fates. Those and the uptakes are a freshly dosed layer's, before any co-reactant. A star marks what is bound to the surface, and ·H a molecule or ligand that has taken up a hydrogen.", "rates": {"about": "Rates are by transition-state theory, from each named method's energies on r²SCAN+rVV10's structures, with a value for each temperature. The spread is the range of the methods' logarithms. rev-vdW-DF2 and optB88-vdW are close kin, so their agreement shows little. Gases are ideal, with their translation, rigid rotation, symmetry number and spin. Calculated vibrations are r²SCAN+rVV10's harmonic ones, of the whole molecule and of the surface's light atoms that it engages. A small imaginary one counts as real, and any under 50 cm⁻¹ is raised to that. Vibrations from the clean face are r²SCAN+rVV10's harmonic ones for the same sort of state without the inhibitor, so they leave out any entropy that crowding takes. Estimated vibrations come from a rule of ours, which turns a gas's rigid motions into soft vibrations and is fitted to calculated ones, so their prefactors are only typical ones. On 919 calculated states, most of them outside that fit, it misses the free energy's thermal part by 12% on average (about 13-fold in a rate at 280 °C), and by far more with bulky ligands, so it's shifted to match a like calculated state where there is one. Every site is taken to cover 0.2 nm², to match the calculated one, to ignore its neighbours and to trap each molecule that strikes it while it's empty. Desorption follows from that by detailed balance. “At once” marks a constant over kT/h, about 10¹³ s⁻¹, where this theory fails and no spread is given. A reaction's rate is how fast an unreacted site is converted for good, if that were its only reaction. A product can fall back until its by-product leaves, or until a further step uses it up, which is assumed to take a second. Only the time that a site spends unreacted is counted, so a rate can exceed that step's. A layer's group that leaves as a molecule counts as lost only once it's in the gas. An H atom that splits off an arriving molecule on a metal is assumed not to return. The rate includes the wait for a molecule, so it can't exceed the collisions, and methods that all reach that limit may still differ on the barrier. Tunnelling, other conformers and a weakly bound molecule's free gliding are left out, so the spread isn't the whole error. These are single steps on an ideal face, and not rates of growth.", "celsius": [150, 250, 350], "pressures_Pa": {"precursor": 10, "inhibitor": 100, "co-reactant": 100}}, "surfaces": {"Cu(111)": {"is": "bare Cu(111)", "work_function_eV": {"r²SCAN+rVV10": 4.93}}, "methoxylated cristobalite": {"is": "α-cristobalite SiO₂(101) with 4.9 OCH₃ per nm²", "slab's_band_edges_from_the_vacuum_eV": {"r²SCAN+rVV10": {"highest_filled": -6.72, "lowest_empty": -0.47}, "HSE06-D3(BJ)": {"highest_filled": -7.58, "lowest_empty": -0.55}}}}, "precursor_on_the_clean_surfaces": {"Cu(111)": {"cell": "0.88 nm², 64 atoms before the gas, 4×4 k-points and 510 eV", "whole_molecule": {"held_by": "4 bonds between its Hf and the face's Cu and 3 bonds between its Cl and the face's Cu", "shortest_distances_Å": {"its Hf to the face's Cu": 2.51, "its Cl to the face's Cu": 2.43}, "its_most_stretched_bond": "Hf–Cl, by 8%", "bader_charge_of_the_bound_molecule_e": -0.3, "binding_energy_eV": {"r²SCAN+rVV10": -1.24, "rev-vdW-DF2": -0.72, "optB88-vdW": -0.78, "spread": "0.52 eV (42%)"}, "vibrations": "calculated", "desorption": {"log10_prefactor_per_second_at_250_C": 16.5, "log10_rate_constant_per_second": {"r²SCAN+rVV10": [3.0, 5.6, 7.4], "rev-vdW-DF2": [9.2, 10.6, 11.6], "optB88-vdW": [8.5, 10.1, 11.1], "spread": [6.2, 5.0, 4.2]}}}, "fastest_reaction_by_r²SCAN+rVV10_at_250_C": {"equation": "HfCl₄ → HfCl₃* + Cl*", "doubts": ["Some of these results are doubtful; see the notes after them."], "sort": "scission of its Hf–Cl bond", "lengths_at_its_top_Å": {"Hf–Cl, parting": 2.95}, "bader_charge_of_the_gas's_atoms_at_its_end_e": -0.21, "reaction_energy_eV": {"r²SCAN+rVV10": -1.19, "rev-vdW-DF2": -0.71, "optB88-vdW": -0.77, "spread": "0.48 eV (40%)"}, "vibrations": "calculated", "log10_prefactor_per_second_at_250_C": 12.8, "notes_on_the_results": {"doubts": ["By r²SCAN+rVV10 at 250 °C its product mostly falls back, so its rate rests on the assumed further step, and would be higher if that is quicker, as when its parts move apart on the metal or one of them desorbs."]}}}, "methoxylated cristobalite": {"cell": "1.63 nm², 136 atoms before the gas, 1×1 k-points and 540 eV", "whole_molecule": {"held_by": "2 bonds between its Hf and the face's O", "shortest_distances_Å": {"its Hf to the face's O": 2.28}, "its_most_stretched_bond": "Hf–Cl, by 4%", "bader_charge_of_the_bound_molecule_e": -0.06, "binding_energy_eV": {"r²SCAN+rVV10": -1.07, "rev-vdW-DF2": -0.74, "optB88-vdW": -1.04, "HSE06-D3(BJ)": -1.06, "ωB97M-V": -1.22, "spread": "0.48 eV (45%)"}, "vibrations": "calculated", "desorption": {"log10_prefactor_per_second_at_250_C": 17.1, "log10_rate_constant_per_second": {"r²SCAN+rVV10": [5.6, 7.8, 9.3], "rev-vdW-DF2": [9.5, 11.0, 11.9], "optB88-vdW": [5.9, 8.1, 9.5], "HSE06-D3(BJ)": [5.8, 8.0, 9.4], "ωB97M-V": [3.8, 6.4, 8.1], "spread": [5.7, 4.6, 3.8]}}}, "fastest_reaction_by_r²SCAN+rVV10_at_250_C": {"equation": "OMe* + HfCl₄ → Cl* + HfCl₃(OMe)", "sort": "a swap of its Cl for the face's OMe", "lengths_at_its_top_Å": {"O–Si, parting": 1.77, "Hf–O, forming": 2.17, "Cl–Si, forming": 2.53}, "reaction_energy_with_the_by_product_in_the_gas_eV": {"r²SCAN+rVV10": 0.38, "rev-vdW-DF2": 0.32, "optB88-vdW": 0.37, "HSE06-D3(BJ)": 0.32, "ωB97M-V": 0.38, "spread": "0.06 eV (16%)"}, "desorption_barrier_of_the_by_product_eV": {"r²SCAN+rVV10": 0.3, "rev-vdW-DF2": 0.04, "optB88-vdW": 0.35, "HSE06-D3(BJ)": 0.26, "ωB97M-V": 0.4, "spread": "0.36 eV (120%)"}, "vibrations": "calculated", "log10_prefactor_per_second_at_250_C": 11.3}, "other_reactions": [{"equation": "HfCl₄ → HfCl₃* + Cl*, opening one of the face's Si–O bonds", "doubts": ["Some of these results are doubtful; see the notes after them."], "r²SCAN+rVV10": {"reaction_energy_eV": 0.41}, "notes_on_the_results": {"doubts": ["At 250 °C its product mostly falls back.", "One of its bonds parts where no saddle was located, so its saddle is that of another stage."]}}]}}, "inhibitor_on_the_clean_surfaces": {"Cu(111)": {"cell": "0.88 nm², 64 atoms before the gas, 4×4 k-points and 510 eV", "whole_molecule": {"held_by": "1 bond between its N and the face's Cu", "shortest_distances_Å": {"its N to the face's Cu": 2.21}, "bader_charge_of_the_bound_molecule_e": 0.06, "binding_energy_eV": {"r²SCAN+rVV10": -1.18, "rev-vdW-DF2": -0.86, "optB88-vdW": -0.96, "spread": "0.32 eV (27%)"}, "vibrations": "calculated", "desorption": {"log10_prefactor_per_second_at_250_C": 17.2, "log10_rate_constant_per_second": {"r²SCAN+rVV10": [4.3, 6.8, 8.4], "rev-vdW-DF2": [8.1, 9.8, 11.0], "optB88-vdW": [6.9, 8.9, 10.2], "spread": [3.8, 3.0, 2.6]}}}, "fastest_reaction_by_r²SCAN+rVV10_at_250_C": {"equation": "aniline → NHPh* + H*, by N–H scission", "doubts": ["Some of these results are doubtful; see the notes after them."], "sort": "scission of its N–H bond", "lengths_at_its_top_Å": {"N–H, parting": 1.62}, "bader_charge_of_the_gas's_atoms_at_its_end_e": -0.78, "reaction_energy_eV": {"r²SCAN+rVV10": -0.78, "rev-vdW-DF2": -0.26, "optB88-vdW": -0.29, "spread": "0.52 eV (67%)"}, "vibrations": "calculated", "log10_prefactor_per_second_at_250_C": 12.5, "notes_on_the_results": {"doubts": ["By r²SCAN+rVV10 at 250 °C its H could return within a second, so its rate holds only if that H is carried off.", "Its reaction energy is that of a lower form of the product, to which no way was calculated."]}}, "other_reactions": [{"equation": "aniline → C₆H₆N* + H*, by C–H scission", "r²SCAN+rVV10": {"reaction_energy_eV": -0.48}}]}, "methoxylated cristobalite": {"cell": "1.63 nm², 136 atoms before the gas, 1×1 k-points and 540 eV", "whole_molecule": {"held_by": "2 hydrogen bonds between its H and the face's O", "shortest_distances_Å": {"its H to the face's O": 1.98}, "bader_charge_of_the_bound_molecule_e": 0.0, "binding_energy_eV": {"r²SCAN+rVV10": -0.64, "optB88-vdW": -0.74, "HSE06-D3(BJ)": -0.65, "ωB97M-V": -0.65}, "vibrations": "calculated", "desorption": {"log10_prefactor_per_second_at_250_C": 16.9, "log10_rate_constant_per_second": {"r²SCAN+rVV10": [10.6, 11.8, 12.6], "rev-vdW-DF2": [11.5, 12.5, "at once"], "optB88-vdW": [9.4, 10.9, 11.8], "HSE06-D3(BJ)": [10.4, 11.7, 12.5], "ωB97M-V": [10.5, 11.7, 12.5], "spread": [2.1, 1.6, null]}}}, "fastest_reaction_by_r²SCAN+rVV10_at_250_C": {"equation": "OMe* + aniline → NHPh* + MeOH", "sort": "condensation of its N–H with the face's OMe", "lengths_at_its_top_Å": {"O–Si, parting": 1.98, "H–N, parting": 1.25, "H–O, forming": 1.22, "N–Si, forming": 1.9}, "reaction_energy_with_the_by_product_in_the_gas_eV": {"r²SCAN+rVV10": 0.25, "rev-vdW-DF2": 0.28, "optB88-vdW": 0.19, "HSE06-D3(BJ)": 0.15, "ωB97M-V": 0.18, "spread": "0.13 eV (52%)"}, "desorption_barrier_of_the_by_product_eV": {"r²SCAN+rVV10": 0.39, "rev-vdW-DF2": 0.31, "optB88-vdW": 0.42, "HSE06-D3(BJ)": 0.32, "ωB97M-V": 0.4, "spread": "0.11 eV (28%)"}, "vibrations": "calculated", "log10_prefactor_per_second_at_250_C": 10.5}, "other_reactions": [{"equation": "aniline → NHPh* + H*, by N–H scission, opening one of the face's Si–O bonds", "r²SCAN+rVV10": {"reaction_energy_eV": 0.84}, "notes_on_the_results": {"doubts": ["At 250 °C its product mostly falls back."]}}, {"equation": "aniline → C₆H₆N(CH₃)* + H*, with what it took from the face in brackets", "doubts": ["Some of these results are doubtful; see the notes after them."], "r²SCAN+rVV10": {"reaction_energy_eV": -1.08}, "notes_on_the_results": {"doubts": ["Its product is a neutral C₇H₉N with no bond to the face, which could desorb. That wasn't calculated, so its rate isn't that of anything's staying, and leaves out any escape before that product falls back."]}}]}}, "inhibitor_layers": {"Cu(111)": {"form": "a layer of C₆H₆N from aniline, held by N–Cu bonds (aniline → C₆H₆N* + ½ H₂)", "height_Å": 6.4, "bonds_to_the_face": {"N–Cu": {"for_each_molecule": 2.0, "mean_Å": 2.04}}, "share_of_the_face_hidden_from_above": 1.0, "widest_opening_from_above_Å": 0.1, "widest_opening_with_one_missing_Å": 1.8, "energy_of_adding_the_first_eV": {"r²SCAN+rVV10": -0.46, "rev-vdW-DF2": -0.1, "optB88-vdW": -0.18, "spread": "0.36 eV (78%)"}, "loss_by_H₂O": {"equation": "C₆H₆N* + H₂O → aniline + OH*", "doubts": ["Some of these results are doubtful; see the notes after them."], "reaction_energy_with_the_by_product_in_the_gas_eV": {"r²SCAN+rVV10": 0.24, "rev-vdW-DF2": 0.18, "optB88-vdW": 0.34, "spread": "0.16 eV (67%)"}, "the_same_with_the_product_settled_to_a_lower_form_which_the_rates_do_not_use_eV": {"r²SCAN+rVV10": 0.1, "rev-vdW-DF2": 0.03, "optB88-vdW": 0.17, "spread": "0.14 eV (140%)"}, "vibrations": "calculated", "log10_rate_per_molecule_per_second": {"r²SCAN+rVV10": [0.7, 0.9, 1.0], "rev-vdW-DF2": [-0.9, -0.4, 0.0], "optB88-vdW": [-0.5, 0.0, 0.3], "spread": [1.6, 1.3, 1.0]}, "notes_on_the_results": {"doubts": ["The layer is crowded, in that its weakest molecule gains 0.6 eV less than a lone one in r²SCAN+rVV10. Any one molecule's loss can relieve that, so a fast loss may only thin the layer."]}}, "notes_on_the_results": {"doubts": ["At 200 °C, with the inhibitor at 100 Pa and what it gives off at 0.1 Pa, this layer's free energy is about 1.2 eV a cell above that of the clean face, by r²SCAN+rVV10 and a lone molecule's thermal terms. So it would fill only with more of the inhibitor, or less of that gas."]}}, "methoxylated cristobalite": {"no_layer": "No layer was built, since by r²SCAN+rVV10 the whole molecule leaves within a second even at 100 °C, and no reaction that was found would leave a lasting product within an hour at 1 kPa and up to 400 °C."}}, "precursor_on_a_layer_with_one_molecule_missing": {"Cu(111)": {"note": "These take the layer as given, though r²SCAN+rVV10 doesn't show it to stay at 350 °C.", "cell": "1.48 nm², with 199 atoms in the slab and its layer, 2×2 k-points and a cutoff of 510 eV", "not_searched": ["The products of scission of its Hf–Cl bond didn't keep their bonds as DFT relaxed them."], "whole_molecule": {"held_by": "no bond or hydrogen bond, going by distances", "shortest_distances_Å": {"its Hf to an inhibitor's H": 3.23}, "height_of_its_Hf_above_the_undisturbed_layer's_highest_heavy_atom_Å": 3.1, "bader_charge_of_the_bound_molecule_e": -0.01, "binding_energy_eV": {"r²SCAN+rVV10": -0.38, "rev-vdW-DF2": -0.32, "optB88-vdW": -0.5, "spread": "0.18 eV (47%)"}, "vibrations": "estimated", "desorption": {"log10_rate_constant_per_second": {"r²SCAN+rVV10": ["at once", "at once", "at once"], "rev-vdW-DF2": ["at once", "at once", "at once"], "optB88-vdW": [11.8, 12.8, "at once"]}}}}}, "run_times": {"about": "Measured hours of all the calculations that this pair draws on, most of which other records share. A card is a GPU.", "programs": ["dft", "dft", "PET-MAD-S 1.6.0", "dft-python", "simple-dftd3 1.7"], "r²SCAN+rVV10": {"core_hours": 944.75}, "rev-vdW-DF2": {"core_hours": 163.33}, "optB88-vdW": {"core_hours": 163.7}, "HSE06-D3(BJ)": {"core_hours": 43.32}, "ωB97M-V": {"core_hours": 109.66}, "searches, and other runs": {"core_hours": 740.0, "card_hours": 0.22}}}